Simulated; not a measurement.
{"formula": "Rb2AgCdF6", "space_group": "I4/mmm", "property": "Bader charges", "method": {"name": "r²SCAN, with Bader's analysis of the density", "program": "our DFT code", "known_error": "In our tests on over 100 crystals, our DFT code's and VASP's mean charges of an element differed by 0.01 e in the median, and by about 0.3 e at most, in perchlorates, where our DFT code's match a calculation with all the electrons."}, "notes": ["Sites are numbered by element in the order of the structure's list, and are given only where an element's atoms differ by 0.05 e or more.", "A Bader charge is not an oxidation state: in a salt it's usually smaller, and in an alloy it also counts how the atoms share the space.", "Our own script averages the atoms' charges, and gives any maximum of the density on a bond between two like atoms of a non-metal or metalloid to those atoms.", "The remaining notes are on the crystal's structure and ground state.", "r²SCAN can choose the wrong magnetic order, or give one to a crystal that really has none."], "caution": "The crystal's structure or ground state is in some doubt; see the notes after the results.", "structure": {"cell": {"a": 6.117, "c": 9.185}, "sites": [["Rb", "4d", 0, 0.5, 0.25], ["Ag", "2a", 0, 0, 0], ["Cd", "2b", 0, 0, 0.5], ["F", "4e", 0, 0, 0.2659], ["F", "8h", 0.2432, 0.2432, 0]], "relaxed_in": "r²SCAN", "starting_structure": "a calculated one from the Alexandria database"}, "values": {"mean_charges_e": {"Rb": 0.91, "Ag": 1.25, "Cd": 1.5, "F": -0.76}, "charges_of_unlike_sites_e": {"F1": -0.8, "F2": -0.74}, "mean_basin_volumes_Å3": {"Rb": 25.7, "Ag": 14.7, "Cd": 13.6, "F": 15.4}}, "ground_state": {"method": "r²SCAN", "program": "our DFT code", "energy_above_hull_meV_per_atom": 26, "magnetic_order": "antiferromagnetic"}, "notes_on_the_results": {"notes": ["The remaining notes are on the crystal's structure and ground state.", "Without a U, the gap in r²SCAN of a compound with moments on an open d shell can be several times too narrow."]}, "run_times": {"this_property": ["Our DFT code, r²SCAN single point with Bader charges (20 atoms, 108 k-points, spin-polarised): 17 s on 16 vCPUs (Intel Xeon)."]}}